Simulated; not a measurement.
{"material": "amorphous In₆₂Al₃₈ oxide", "family": "amorphous oxide semiconductors", "design": {"base": "In", "second": "Al", "second_percent": 38, "third": null, "third_percent": 0, "fourth": null, "fourth_percent": 0}, "nominal_atomic_percent": {"Al": 15.2, "In": 24.8, "O": 60.0}, "method": "One cell of this glass, which learned potentials quenched from the melt and DFT then relaxed. One cell's values scatter about the glass's. Springs kept the hot anions from pairing. So fast a quench leaves more disorder than a real glass has, and the composition may really crystallise or unmix. VASP then calculated the cells in r²SCAN+rVV10 at one k-point, without spin. A cell counts as relaxed if no force is over 0.15 eV/Å. A learned potential proposes how the ions follow a strain or a field, and directions in which it slides are pinned. That can leave one cell's modulus a fifth too high. The moduli are Voigt's averages, an upper bound. Neighbours are counted within 1.32 times the cation's usual distance to its three nearest anions, and their means are over the cations. The mean bond length averages each kind of bond's median. The formation energy is from the elements' crystals and molecules, whose runs had their own cutoff and k-meshes, with no correction. The electrons' responses are plain r²SCAN's. The spectrum is of independent electrons on a finer mesh, with the empty bands raised by HSE06's shift. Tauc's line is fitted where α is 30,000 to 200,000 per cm, and no gap is given where it ends well below the cells' lowest transitions. The index is at 633 nm, from ε∞ in a finite field, with that spectrum's dispersion.", "check_against_measurements": {"summary": "Against measurements on dense films and bulk glasses of oxides and oxynitrides, this method's mean error, and its root-mean-square error in a change, were: density 1% low and 5% (45 cases); Young's modulus 18% low and 21% (29 cases); index 1% high and 3% (34 cases); dielectric constant κ 3% low and 37% (76 cases); Tauc gap 13% low and 23% (31 cases, and 1 with no value). Over amorphous materials of all sorts, they were 1% high and 2% for 50 bond lengths, and 1% high and 13% for 53 coordination numbers. No formation energy or thermal conductivity was compared.", "properties": {"density": {"bar": "met", "least_change_taken_as_resolved": "12%"}, "Young's modulus": {"bar": "missed, with an error in a change of 21% (23% among films), against a bar of 11% and 64% for predicting no change", "least_change_taken_as_resolved": "26%"}, "refractive index": {"bar": "missed, with an error in a change of 4.1% among films, against a bar of 3.5% and 19% for predicting no change", "least_change_taken_as_resolved": "7%"}, "dielectric constant κ": {"bar": "missed, with an error in a change of 37% (45% among films), against a bar of 15% and 90% for predicting no change", "least_change_taken_as_resolved": "57%"}, "mean bond length": {"bar": "missed, with an error in a change of 2.7% among films, against a bar of 2% and 22% for predicting no change", "least_change_taken_as_resolved": "4%"}, "mean coordination number": {"bar": "missed, with an error in a change of 13% (15% among films), against a bar of 10% and 69% for predicting no change", "least_change_taken_as_resolved": "17%"}}}, "atoms_in_the_cell": {"Al": 15, "In": 25, "O": 60}, "density_g_per_cm3": 5.581, "youngs_modulus_gpa": 108.602, "mean_coordination": 5.175, "mean_bond_length_angstrom": 2.033, "formation_energy_ev_per_atom": -2.305, "bulk_modulus_gpa": 102.064, "shear_modulus_gpa": 41.055, "failures": [], "structure_from_the_learned_potential": {"cubic_cell_side_angstrom": 10.825, "positions_angstrom": {"Al": [[6.232, 5.824, 10.349], [2.352, 9.787, 8.86], [3.328, 9.577, 0.798], [0.841, 5.179, 0.572], [0.036, 8.1, 10.213], [3.615, 6.432, 1.22], [9.62, 2.678, 0.649], [0.017, 3.633, 8.829], [4.16, 4.31, 6.021], [8.982, 9.149, 3.318], [3.19, 0.249, 6.038], [0.041, 10.351, 1.132], [8.759, 0.973, 2.953], [4.9, 2.841, 10.782], [5.625, 1.707, 6.016]], "In": [[1.817, 1.866, 0.468], [5.914, 7.423, 7.197], [6.361, 0.754, 1.34], [8.17, 9.186, 9.673], [10.399, 0.575, 8.733], [7.54, 2.702, 8.865], [3.066, 0.606, 3.118], [5.513, 10.676, 8.967], [1.031, 8.959, 5.742], [9.237, 7.128, 5.325], [2.655, 2.329, 8.127], [7.014, 4.541, 5.96], [3.526, 5.235, 9.123], [8.274, 10.358, 6.626], [5.993, 9.761, 4.464], [0.867, 5.151, 6.457], [5.902, 4.237, 2.667], [0.404, 1.573, 5.571], [2.21, 4.239, 3.508], [6.403, 8.194, 1.35], [4.207, 7.081, 4.405], [8.877, 6.148, 1.519], [1.159, 7.693, 2.759], [8.837, 6.132, 8.777], [9.526, 3.885, 3.68]], "O": [[6.795, 9.235, 7.976], [2.742, 5.087, 5.344], [6.854, 2.77, 6.948], [6.051, 1.695, 10.013], [10.417, 6.293, 10.735], [8.232, 1.944, 1.57], [1.637, 0.58, 9.219], [2.441, 1.885, 6.142], [0.19, 8.531, 1.16], [8.333, 8.094, 2.089], [7.437, 3.982, 4.04], [5.191, 6.446, 8.784], [8.127, 8.943, 4.967], [5.257, 2.527, 1.665], [5.07, 6.968, 0.457], [4.978, 4.513, 10.533], [4.053, 5.446, 2.753], [4.565, 0.861, 7.316], [9.41, 2.742, 9.716], [5.002, 3.113, 5.071], [7.562, 7.192, 10.358], [9.518, 1.84, 4.266], [2.346, 2.459, 2.484], [1.758, 10.784, 4.693], [0.19, 7.095, 6.398], [2.321, 7.849, 4.446], [3.817, 9.85, 9.894], [1.553, 8.425, 9.482], [4.918, 8.524, 5.826], [6.986, 5.34, 1.29], [0.481, 3.757, 4.852], [0.244, 2.269, 7.679], [10.075, 10.002, 10.33], [4.484, 10.543, 1.777], [2.981, 8.042, 1.615], [9.663, 8.014, 8.802], [4.413, 0.415, 4.728], [10.475, 8.456, 4.075], [6.619, 9.924, 0.041], [10.723, 1.338, 0.886], [5.588, 8.136, 3.236], [5.264, 5.723, 5.778], [7.382, 4.754, 9.325], [2.497, 9.805, 7.096], [9.868, 4.153, 1.601], [7.366, 10.656, 2.994], [10.395, 10.545, 6.61], [1.233, 5.616, 2.281], [9.956, 4.731, 7.755], [9.865, 10.497, 2.597], [0.726, 3.622, 10.541], [1.912, 10.616, 1.289], [6.833, 0.5, 5.603], [9.379, 5.946, 3.656], [4.147, 3.821, 7.678], [8.287, 0.496, 8.516], [1.673, 4.409, 8.264], [7.807, 6.369, 6.728], [2.491, 5.706, 0.056], [3.375, 2.373, 10.122]]}}, "structure_relaxed_by_dft": {"cubic_cell_side_angstrom": 10.801, "positions_angstrom": {"Al": [[6.208, 5.819, 10.326], [2.348, 9.748, 8.844], [3.333, 9.542, 0.814], [0.836, 5.154, 0.573], [0.037, 8.067, 10.167], [3.615, 6.414, 1.221], [9.599, 2.675, 0.635], [0.005, 3.631, 8.801], [4.17, 4.31, 6.001], [8.934, 9.143, 3.316], [3.189, 0.245, 6.034], [0.042, 10.314, 1.126], [8.756, 0.972, 2.94], [4.892, 2.844, 10.774], [5.596, 1.705, 5.961]], "In": [[1.812, 1.852, 0.461], [5.901, 7.411, 7.177], [6.353, 0.747, 1.336], [8.147, 9.163, 9.654], [10.374, 0.574, 8.715], [7.507, 2.692, 8.833], [3.064, 0.608, 3.117], [5.496, 10.657, 8.944], [1.025, 8.949, 5.728], [9.227, 7.121, 5.317], [2.659, 2.324, 8.114], [7.052, 4.551, 5.97], [3.506, 5.234, 9.103], [8.251, 10.338, 6.61], [5.974, 9.734, 4.461], [0.879, 5.154, 6.439], [5.89, 4.224, 2.698], [0.407, 1.571, 5.555], [2.224, 4.232, 3.506], [6.38, 8.184, 1.365], [4.183, 7.06, 4.413], [8.856, 6.142, 1.505], [1.135, 7.667, 2.755], [8.82, 6.117, 8.753], [9.522, 3.881, 3.667]], "O": [[6.78, 9.218, 7.955], [2.754, 5.11, 5.341], [6.807, 2.769, 6.917], [6.033, 1.694, 10.003], [10.397, 6.264, 10.674], [8.21, 1.94, 1.562], [1.638, 0.565, 9.21], [2.436, 1.881, 6.131], [0.186, 8.491, 1.139], [8.313, 8.075, 2.085], [7.439, 3.944, 4.054], [5.162, 6.443, 8.762], [8.091, 8.921, 4.97], [5.246, 2.515, 1.679], [5.052, 6.979, 0.441], [4.957, 4.517, 10.523], [4.04, 5.433, 2.748], [4.555, 0.87, 7.298], [9.376, 2.755, 9.684], [4.954, 3.104, 5.009], [7.553, 7.165, 10.333], [9.513, 1.831, 4.257], [2.335, 2.452, 2.476], [1.765, 10.757, 4.684], [0.199, 7.089, 6.402], [2.301, 7.833, 4.438], [3.807, 9.823, 9.887], [1.561, 8.36, 9.428], [4.878, 8.522, 5.828], [6.959, 5.336, 1.308], [0.498, 3.752, 4.838], [0.244, 2.262, 7.662], [10.059, 9.97, 10.298], [4.495, 10.498, 1.797], [2.971, 8.016, 1.631], [9.637, 8.009, 8.759], [4.416, 0.428, 4.727], [10.437, 8.449, 4.072], [6.595, 9.899, 0.036], [10.69, 1.326, 0.872], [5.585, 8.088, 3.253], [5.29, 5.706, 5.752], [7.344, 4.745, 9.278], [2.501, 9.779, 7.085], [9.845, 4.153, 1.584], [7.377, 10.6, 2.984], [10.371, 10.521, 6.598], [1.207, 5.589, 2.286], [9.911, 4.71, 7.698], [9.859, 10.468, 2.595], [0.719, 3.599, 10.511], [1.911, 10.578, 1.294], [6.83, 0.517, 5.57], [9.356, 5.935, 3.655], [4.141, 3.822, 7.659], [8.255, 0.511, 8.501], [1.657, 4.418, 8.252], [7.803, 6.387, 6.724], [2.485, 5.681, 0.069], [3.376, 2.369, 10.101]]}}, "run_times": ["melt and quench on the learned potential PET-MAD-S 1.6 (with VASP's single points, to correct its pressure), 5 runs (100 atoms): 3,050 to 4,756 s each on 16 vCPUs (AMD EPYC, Intel Xeon).", "r²SCAN+rVV10 relaxation in VASP, 6 runs (100 atoms): 557 to 2,786 s each on 16 vCPUs (AMD EPYC, Intel Xeon).", "r²SCAN response to a field in VASP, 4 runs (100 atoms): 1,292 to 2,407 s each on 16 vCPUs (AMD EPYC).", "r²SCAN+rVV10 force constants in VASP, 4 runs (100 atoms): 654 to 868 s each on 16 vCPUs (AMD EPYC, Intel Xeon).", "r²SCAN+rVV10 elastic constants in VASP, 6 runs (100 atoms): 997 to 1,945 s each on 16 vCPUs (AMD EPYC, Intel Xeon).", "HSE06 levels in VASP, 4 runs (100 atoms): 154 to 231 s each on 16 vCPUs (AMD EPYC).", "r²SCAN optical spectrum in VASP, 4 runs (100 atoms): 939 to 1,636 s each on 16 vCPUs (AMD EPYC).", "melt and quench on the learned potential PET-MAD-S 1.6 (100 atoms): 2,505 s on 16 vCPUs (AMD EPYC)."]}